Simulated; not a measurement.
{"formula": "YRh2Sn", "space_group": "Fm-3m", "property": "plasma frequency and Fermi velocity", "method": {"name": "r²SCAN", "program": "The DFT code and BoltzTraP2 26.3.1", "known_error": "In our tests on 28 metals, its plasma frequencies missed the measured ones by 13% in the median and were mostly too high, most of all in the magnets Fe and FeSn, at 1.7 and 2.6 times the measured."}, "notes": ["BoltzTraP2 interpolated the bands from 104 irreducible k-points. The sums over the Fermi surface are at 300 K, without spin–orbit coupling. The plasma frequency is Drude's, unscreened. All electrons are taken to have one mean free path λ, which isn't calculated. Correlations that make electrons heavier are left out.", "These are the figures of the magnetic order that is given, and can change much with that order.", "The remaining notes are on the crystal's structure and ground state.", "The magnetic orders were compared without spin–orbit coupling, which is strong on Rh, and can change which is lowest."], "caution": "The crystal's structure or ground state is in some doubt; see the notes after the results.", "values": {"plasma_frequency_eV": 4.33, "rms_fermi_velocity_1e5_m_per_s": 5.19, "resistivity_times_mean_free_path_1e-16_ohm_m2": 14.6, "spin_polarisation_of_current_percent": 56}, "structure": {"cell": {"a": 6.613}, "sites": [["Y", "4a", 0, 0, 0], ["Rh", "8c", 0.25, 0.25, 0.25], ["Sn", "4b", 0.5, 0.5, 0.5]], "relaxed_in": "r²SCAN", "starting_structure": "a calculated one from the Materials Project"}, "ground_state": {"method": "r²SCAN", "program": "dft", "energy_above_hull_meV_per_atom": 4, "magnetic_order": "ferromagnetic"}, "notes_on_the_results": {"notes": ["The mean plasma frequency is 3.83 eV for the majority spin and 2.02 eV for the minority spin, which add in squares. In these sums the two spins have 0.29 and 0.19 states per eV and atom, with root-mean-square velocities of 5.92 and 3.83 × 10⁵ m/s. With one relaxation time, the current's spin polarisation is 56%, in favour of the majority spin.", "The remaining notes are on the crystal's structure and ground state.", "DFT often gives a metal weak moments that the real one lacks, so this one's may not be real."]}, "run_times": {"this_property": ["r²SCAN single point with band energies, 2 runs (4 atoms, 14×14×14 k-mesh, spin-polarised): 15 s (bands at 45 k-points) and 16 s (bands at 104 k-points) on 4 vCPUs (AMD EPYC).", "r²SCAN single point with band energies (4 atoms, 14×14×14 k-mesh, bands at 320 k-points, spin-polarised): 10 s on 16 vCPUs (AMD EPYC).", "BoltzTraP2, band interpolation and Boltzmann transport, 2 runs (4 atoms, 8 bands): 10 s (104 irreducible k-points) and 11 s (45 irreducible k-points) on 4 vCPUs (AMD EPYC).", "Together these used 6.1 vCPU-minutes."]}}